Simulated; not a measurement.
{"formula": "VPS4", "space_group": "P-1", "property": "effective masses", "method": {"name": "r²SCAN+rVV10 without spin–orbit coupling or phonons, as the bare bands' conductivity masses, averaged over each edge's carriers at 300 K", "program": "The DFT code and BoltzTraP2 26.3.1"}, "notes": ["A carrier's mass is the harmonic mean over directions.", "The distance to the next band is the least at one k-point, among the states within 0.1 eV of the edge.", "The moments are held in their order, which a real crystal may have lost at 300 K. Another order, even of nearly the same energy, can halve or double a heavy mass.", "The remaining notes are on the crystal's structure and ground state.", "Without a U, the gap in r²SCAN+rVV10 of a compound with moments on an open d shell can be several times too narrow.", "r²SCAN+rVV10 can choose the wrong magnetic order, or give one to a crystal that really has none."], "caution": "Some of these results are doubtful; see the notes after them.", "structure": {"cell": {"a": 6.054, "b": 6.278, "c": 6.536, "alpha": 84.45, "beta": 88.09, "gamma": 79.04}, "sites": [["V", "2i", 0.2018, 0.1914, 0.0539], ["P", "2i", 0.3183, 0.7639, 0.8139], ["S", "2i", 0.0654, 0.033, 0.7535], ["S", "2i", 0.1135, 0.5375, 0.8003], ["S", "2i", 0.4016, 0.2668, 0.3576], ["S", "2i", 0.4175, 0.7923, 0.1079]], "relaxed_in": "r²SCAN+rVV10", "starting_structure": "a calculated one from the Alexandria database"}, "values": {"electron_mass_mₑ": 8.0, "electron_masses_by_direction_mₑ": {"at 6° from [10−1]": 3.5, "at 13° from b": 14, "at 17° from [1−11]": 44}, "electron_mass_within_layers_mₑ": 8.8, "electron_density_of_states_mass_mₑ": 7.4, "effective_density_of_conduction_states_at_300_K_per_cm3": 5e+20, "distance_to_the_next_conduction_band_of_its_spin_eV": 0.1, "hole_mass_mₑ": 6.4, "hole_masses_by_direction_mₑ": {"at 19° from [01−1]": 5.2, "at 2° from a": 6.3, "at 16° from [011]": 8.6}, "hole_mass_within_layers_mₑ": 6.0, "hole_density_of_states_mass_mₑ": 7.0, "effective_density_of_valence_states_at_300_K_per_cm3": 4.6e+20, "distance_to_the_next_valence_band_of_its_spin_eV": 0.07}, "ground_state": {"method": "r²SCAN+rVV10", "program": "dft", "energy_above_hull_meV_per_atom": 19, "magnetic_order": "antiferromagnetic"}, "notes_on_the_results": {"notes": ["The gap of these bands, 1.26 eV, is well under HSE06's, 2.37, but HSE06 can overstate the gaps of such compounds, so either may be the nearer.", "The magnetic cell is twice as large as the crystal's primitive cell. That folds the bands, so the next band can be the same one, brought from another wavevector.", "The remaining notes are on the crystal's structure and ground state.", "The crystal lies 19 meV per atom above another structure of this formula, one built by analogy in space group C2/m."], "on_the_method": {"known_error": "We have no test on magnets or on bands as narrow as its electrons' and holes', whose masses depend strongly on the functional, and whose real carriers often hop as small polarons."}}, "run_times": {"this_property": ["r²SCAN+rVV10 single point with band energies, 6 runs (24 atoms, 90 k-points, spin-polarised): from 16 s (bands at 1 k-point) to 79 s (bands at 320 k-points) on 16 vCPUs (AMD EPYC), summing to 4.6 min.", "BoltzTraP2, band interpolation and Boltzmann transport (24 atoms, 16 bands, 337 irreducible k-points): 6 s on 4 vCPUs (Intel Xeon).", "Together these used 74 vCPU-minutes."]}}